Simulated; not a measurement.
{"formula": "MgTiCo4", "space_group": "F-43m", "property": "magnetic ground state among collinear orders", "method": {"name": "r²SCAN", "program": "dft", "known_error": "On metals of V to Ni other than oxides and halides in our tests, it told rightly whether a magnet has a net moment or is an antiferromagnet in 82 of 96, made strong magnets' net moments 14% too large on average, and gave moments to 13 of 22 that have no magnetic order. Its competing phases and elements may have used any of our builds. Put on one zero, their energies agreed within 0.13 meV per atom in nine of ten, but about one magnetic run in fifty ended in another state."}, "notes": ["The moments are spins alone, and a site's is that within a sphere whose radius is about 0.4 of its atom's shortest bond.", "Moments that are too large can reverse the polarisation's sign, as they do in iron.", "r²SCAN puts the magnetic metals Cr, Fe and Co too low in energy beside many of their compounds, so one that has been made can seem unstable, most of all where that element is among its competing phases.", "In our tests r²SCAN made most magnetic metals' net moments too large, a few by over half. A weak moment can be several times too large, and even a large one may not be real."], "caution": "Some of these results are doubtful; see the notes after them.", "values": {"magnetic_order": "ferrimagnetic", "kind_of_order_is_decided_in_this_method": true, "net_moment_μB_per_formula_unit": 5.21, "magnetisation_T": 0.79, "site_moments_μB": {"Mg": -0.07, "Ti": -0.82, "Co": 1.71}, "spin_polarisation_at_fermi_level_percent": -51, "list_of_orders": [{"order": "the ground state's order (spins opposed in none of the Co–Co pairs at 2.37 Å, none at 2.39 Å and all of the Co–Ti pairs at 2.79 Å)", "energy_meV_per_magnetic_atom": 0}, {"order": "spins opposed in none of the Co–Co pairs at 2.37 Å, half at 2.39 Å and 3/4 of the Co–Ti pairs at 2.79 Å (0.4 μB on Ti)", "energy_meV_per_magnetic_atom": 83}, {"order": "spins opposed in half of the Co–Co pairs at 2.37 Å and none at 2.39 Å (no moment on Ti)", "energy_meV_per_magnetic_atom": 100}]}, "structure": {"cell": {"a": 6.738}, "sites": [["Mg", "4a", 0, 0, 0], ["Ti", "4c", 0.25, 0.25, 0.25], ["Co", "16e", 0.6246, 0.6246, 0.6246]], "relaxed_in": "r²SCAN", "starting_structure": "a calculated one from the Alexandria database"}, "ground_state": {"method": "r²SCAN", "program": "dft", "energy_above_hull_meV_per_atom": 26}, "notes_on_the_results": {"notes": ["By their coarse meshes of k-points, the list's energies can be several meV off.", "The polarisation is averaged over about 0.1 eV, and is negative since it favours the minority spin.", "This is the lowest state found from 12 collinear starts. The list's distances and energies, per Co, are from rougher runs with fewer k-points, on the structure relaxed from parallel spins. Some spins of a parallel start turned over by themselves, so there is no relaxed parallel state to compare with. The list leaves out further states, from +112 up."]}}